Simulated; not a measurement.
{"formula": "Cs2Pu2HfSe6", "space_group": "C2/m", "property": "Bader charges", "method": {"name": "r²SCAN+rVV10, with Bader's analysis of the density", "program": "our DFT code", "known_error": "In our tests on over 100 crystals, our DFT code's and VASP's mean charges of an element differed by 0.01 e in the median, and by about 0.3 e at most, in perchlorates, where our DFT code's match a calculation with all the electrons."}, "notes": ["A Bader charge is not an oxidation state: in a salt it's usually smaller, and in an alloy it also counts how the atoms share the space.", "Our own script averages the atoms' charges, and gives any maximum of the density on a bond between two like atoms of a non-metal or metalloid to those atoms.", "The values leave out spin–orbit coupling.", "The remaining notes are on the crystal's structure and ground state.", "A partly filled 5f shell has several states in r²SCAN, and a calculation can end in one that is up to 0.1 eV per atom above the lowest, with another gap and another ranking of the magnetic orders.", "r²SCAN puts the filled 5f levels of plutonium too high and the empty ones too low, so the real gap may be much wider than r²SCAN's.", "r²SCAN+rVV10 can choose the wrong magnetic order, or give one to a crystal that really has none."], "caution": "The crystal's structure or ground state is in some doubt; see the notes after the results.", "structure": {"cell": {"a": 7.23, "b": 12.313, "c": 8.783, "beta": 106.5}, "sites": [["Cs", "4g", 0, 0.172, 0], ["Pu", "4h", 0, 0.333, 0.5], ["Hf", "2c", 0, 0, 0.5], ["Se", "4i", 0.2458, 0, 0.3189], ["Se", "8j", 0.2198, 0.1544, 0.6832]], "relaxed_in": "r²SCAN+rVV10", "starting_structure": "a calculated one from the Alexandria database"}, "values": {"mean_charges_e": {"Cs": 0.8, "Pu": 1.73, "Hf": 2.13, "Se": -1.2}, "mean_basin_volumes_Å3": {"Cs": 38.4, "Pu": 21.6, "Hf": 13.5, "Se": 37.0}}, "ground_state": {"method": "r²SCAN+rVV10", "program": "our DFT code", "energy_above_hull_meV_per_atom": 10, "magnetic_order": "ferromagnetic", "kind_of_order_is_decided_in_this_method": false}, "notes_on_the_results": {"notes": ["The basins leave out 5% of the cell, where the density is under 0.001 electrons per bohr³.", "The remaining notes are on the crystal's structure and ground state.", "The ground state's moments on plutonium are the spins alone, without the orbital moments that spin–orbit coupling brings. The real moments on plutonium, and their order, may be quite different, or they may vanish.", "The magnetic order is undecided, since the lowest states are too close to rank with confidence.", "The gap depends on the order: in r²SCAN+rVV10 and on the same k-points, another state, with opposed spins and no net moment, has a gap that is 0.33 eV wider."]}, "run_times": {"this_property": ["Our DFT code, r²SCAN+rVV10 single point with Bader charges (11 atoms, 144 k-points, spin-polarised): 1.7 min on 16 vCPUs (Intel Xeon)."]}}